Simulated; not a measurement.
{"step": "CH3C(CH2)NC(CH3)NC(CH2)CH3* → CH3C(CH2)NC(CH3)NCCH3* + CH2*", "face": "δ-Ni₂Si(100)", "about": "Part of a network of reactions for the thermal atomic layer deposition of Ni2Si on itself. The slab was cut from the crystal at rev-vdW-DF2's lattice (a = 5.016, b = 3.715, c = 7.040 Å), and is 6.9 Å thick, with its lowest 44% of atoms held and Ni outermost. In rev-vdW-DF2 it had the lowest surface energy, by only 1 to 3%, of 57 endings of 9 low-index faces that aren't polar, each in its smallest cell, at chemical potentials midway between those of the film's equilibria with its two neighbouring solids. In rev-vdW-DF2's tests of this slab with Cl, CO and an adatom, a finer k-mesh than the energies' moved an energy of adsorption by up to 0.007 eV (0.5%), a wider cell (where the site was the same) by 0.009 eV (0.7%), and more held layers by 0.07 eV (5.0%), where the percentages are of those energies' mean size. The film is taken to be this form of the crystal, though it may grow in another, or be amorphous.", "method": "Plane-wave PAW DFT in our DFT code. rev-vdW-DF2 made the structures and vibrations, from starts that learned potentials proposed, and r²SCAN+rVV10, optB88-vdW and RPBE are single points on those structures. optB88-vdW is close kin to rev-vdW-DF2, so their agreement shows little, and RPBE has no dispersion, so it binds large fragments too weakly. A star marks what is adsorbed. Each fragment is alone in its cell on a clean face, where a film that grows is crowded and rough. Energies are electronic, with no zero-point energy unless they say so. The slab is Ni72Si36, with its lowest 48 atoms held, in a cell of 1.57 nm² by 25 Å, with a dipole correction. Its k-mesh is 2×2 shifted for structures and 2×2 shifted for energies, which are extrapolated from a Gaussian smearing of 0.2 eV. Each energy had a search for lower electronic states. rev-vdW-DF2's also tested for a magnet, and the other methods have spin only where it found one. Wavenumbers are with the slab held still, so by the reduced mass the stretch of a bond to one of its atoms is too low, by up to about half where that atom is much the lighter. Reactants and products are each at their lowest found, and apart, from runs that aren't among those timed here. Atoms count as bonded within 1.22 times the sum of their covalent radii plus 0.1 Å, and hollows of different stacking aren't told apart.", "search": "The learned potential PET-MAD began 18 scans and 40 guesses with the bonds half made, and refined the lowest, which it also tried at 24 other places. Another learned potential climbed from 32 copies of the lowest tops. DFT tried 3 of the lowest paths, and a lower one may exist. Moves between sites and conformers are taken to be faster than the step. One calculator jumped between all these structures, which is the likely cause of any warning on its trajectory's energy.", "known_errors": ["Against 15 barriers of small molecules on Ru, Rh, Ir and NiAl, derived from measurements (three are those of functionals that match molecular beams, one of them RPBE), the mean absolute error was 0.41 eV (46% of the mean size) in rev-vdW-DF2, 0.50 (55%) in r²SCAN+rVV10, 0.35 (39%) in optB88-vdW and 0.16 (18%) in RPBE. On average rev-vdW-DF2 put the 7 from the gas 0.56 eV (77%) too low, the 5 splittings on the surface 0.29 eV (31%) too low and the 3 recombinations 0.28 eV (22%) too high. In rev-vdW-DF2, 29 differences between them of over 0.2 eV (0.87 on average) were 58% off, and 86% had the right sign. So rev-vdW-DF2 missed our pass mark (0.2 eV and 25%, with differences under 50% off and 85% right in sign). RPBE met it. Trends between faces are barely tested. No measured case had a halogen, a precursor or a large ligand, or was on Mo or a silicide.", "A random 162 steps were searched again on PET-MAD alone, about three times as hard and from another seed. In rev-vdW-DF2 its top was over 0.1 eV lower (about 14% of a typical barrier) in 24, and that much higher in 11. Only 10 of the lower ones were converged saddles that lead to the products, and those were at most 0.5 eV lower.", "As a test of the program alone, VASP made r²SCAN+rVV10 single points on the same structures for 1099 steps of smaller fragments without spin. Its barriers differed from our DFT code's by a mean 0.004 eV (0.6% of their mean size), and by at most 0.03."], "outcome": "The top is a saddle that was converged on DFT's forces, with a negative curvature along its mode. DFT relaxations from its two sides gave the structures before and after it. Those could stop at 0.05 eV/Å, so either may be a shelf and no true minimum.", "top_above_the_reactants_eV": {"rev-vdW-DF2": 1.64, "r²SCAN+rVV10": 1.64, "optB88-vdW": 1.63, "RPBE": 1.42, "range": "0.22 eV, 14% of their mean size (0.01 eV without RPBE)"}, "reaction_energy_eV": {"rev-vdW-DF2": 1.23, "r²SCAN+rVV10": 1.19, "optB88-vdW": 1.23, "RPBE": 1.06, "range": "0.17 eV, 14% of their mean size (0.04 eV without RPBE)", "signs": "agree"}, "rates": {"about": "By transition-state theory, at kT/h over the highest in free energy of the top and the two sides, with no tunnelling, diffusion or count of equivalent paths. Where two fragments meet, a constant is per site, and is to be multiplied by both coverages. The adsorbate's atoms vibrate harmonically on a rigid slab, with imaginary modes and those under 50 cm⁻¹ raised to that, which understates the entropy of what is loosely bound.", "°C": [200, 300, 400], "forward": {"rev-vdW-DF2_zero_point_change_to_the_top_eV": -0.1, "rev-vdW-DF2_prefactor_over_the_top_at_300_°C_per_s": "1.8e+13", "log10_rate_constant_per_s": {"rev-vdW-DF2": [-3.2, -0.3, 1.8], "r²SCAN+rVV10": [-3.3, -0.3, 1.8], "optB88-vdW": [-3.1, -0.2, 1.9], "RPBE": [-0.9, 1.6, 3.4], "range": [2.4, 1.9, 1.6], "range_without_RPBE": [0.2, 0.1, 0.1]}}, "backward": {"rev-vdW-DF2_zero_point_change_to_the_top_eV": 0.0, "rev-vdW-DF2_prefactor_over_the_top_at_300_°C_per_s": "4.8e+12", "log10_rate_constant_per_s": {"rev-vdW-DF2": [8.3, 9.1, 9.7], "r²SCAN+rVV10": [7.8, 8.7, 9.3], "optB88-vdW": [8.4, 9.1, 9.7], "RPBE": [8.8, 9.5, 10.0], "range": [1.0, 0.8, 0.7], "range_without_RPBE": [0.6, 0.4, 0.4]}}}, "in_rev-vdW-DF2": {"apart": {"CH3C(CH2)NC(CH3)NC(CH2)CH3*": "C to 1 Ni (×4); N to 1 Ni; N to 1 Si", "CH2*": "C to 1 Ni and 1 Si", "CH3C(CH2)NC(CH3)NCCH3*": "C to 1 Ni (×3); N to 1 Ni; N to 1 Si"}, "along_the_path": {"before": {"eV_against_the_top_on_the_structures_mesh": -0.99, "parting_C16–C17_Å": 1.41, "bonded": "C to 1 Ni (×4); N to 1 Ni (×2)"}, "top": {"eV_against_the_top_on_the_structures_mesh": 0.0, "parting_C16–C17_Å": 2.11, "bonded": "C to 1 Ni (×3); N to 1 Ni (×2); C to 1 Ni and 1 Si"}, "after": {"eV_against_the_top_on_the_structures_mesh": -0.07, "parting_C16–C17_Å": 2.59, "bonded": "C to 1 Ni (×3); N to 1 Ni (×2); C to 1 Ni and 1 Si"}}, "at_the_top": {"bonds_to_the_slab_Å": {"C1–Ni(s)": [2.06], "C4–Ni(s)": [2.28], "N9–Ni(s)": [1.97], "N15–Ni(s)": [1.97], "C16–Ni(s)": [1.88], "C17–Si(s)": [1.91], "C17–Ni(s)": [2.03]}, "own_bonds_Å": {"C1–C4": 1.4, "C4–C5": 1.51, "C4–N9": 1.41, "N9–C10": 1.32, "C10–C11": 1.5, "C10–N15": 1.38, "N15–C16": 1.34, "C16–C20": 1.51}, "bader_charge_e": -1.1, "bader_charges_e": {"C1": -0.12, "C4": 0.3, "C5": 0.03, "N9": -1.15, "C10": 0.99, "C11": 0.03, "N15": -1.18, "C16": 0.42, "C17": -0.8, "C20": 0.02}, "work_function_eV": {"clean": 4.96, "with_it": 3.79}, "d_band_centre_of_the_bonded_atoms_when_clean_eV": -1.34, "largest_move_of_a_slab_atom_Å": 0.39, "wavenumbers_cm-1": "198i 57 75 113 117 127 156 168 187 211 224 240 257 288 297 325 354 401 414 446 482 537 559 590 667 686 730 776 821 839 857 893 924 970 972 989 1001 1010 1036 1070 1214 1244 1319 1321 1329 1349 1352 1355 1406 1412 1422 1424 1430 1443 1467 1515 2916 2922 2947 2973 2982 2985 3018 3026 3029 3029 3046 3058 3117", "structure_Å": "C1 0.00 0.00 2.07; H2 -0.74 0.65 2.55; H3 -0.22 -1.07 2.06; C4 1.34 0.42 2.04; C5 1.80 1.74 2.61; H6 2.11 1.63 3.66; H7 2.65 2.14 2.04; H8 0.98 2.47 2.57; N9 2.34 -0.53 1.73; C10 3.34 -1.00 2.46; C11 3.51 -0.81 3.93; H12 4.28 -0.06 4.15; H13 2.56 -0.49 4.38; H14 3.82 -1.75 4.41; N15 4.15 -1.73 1.61; C16 5.35 -2.33 1.71; C17 5.11 -4.36 1.20; H18 5.77 -4.90 1.88; H19 4.10 -4.24 1.59; C20 6.18 -2.26 2.97; H21 7.15 -2.74 2.80; H22 6.36 -1.21 3.24; H23 5.69 -2.76 3.82; Ni(s) 0.11 0.75 0.16; Ni(s) 3.08 -1.22 0.04; Ni(s) 6.15 -2.97 0.14; Si(s) 5.02 -5.03 -0.59"}}, "notes": ["Whatever has over nine atoms other than H is in a wider cell than the rest. Each energy is taken against its own cell's clean slab."], "run_times": ["a search for a fragment's poses with the learned potential PET-MAD (131 atoms): 1,154 s on 16 vCPUs (AMD EPYC).", "a search for a step's saddles with the learned potential PET-MAD (131 atoms): 930 s on 16 vCPUs (AMD EPYC).", "rev-vdW-DF2 search for a saddle and its ends in our DFT code, with the learned potential PET-MAD choosing the steps (131 atoms): 1,136 s on 16 vCPUs (AMD EPYC).", "rev-vdW-DF2 relaxation of a slab in our DFT code (108 atoms): 70 s on 16 vCPUs (AMD EPYC).", "rev-vdW-DF2 single point on a slab in our DFT code, with a search for lower electronic states, 3 runs (108 to 131 atoms): 65 to 739 s each on 16 vCPUs (AMD EPYC, Intel Xeon).", "r²SCAN+rVV10 single point on a slab in our DFT code, with a search for lower electronic states, 2 runs (108 to 131 atoms): 272 to 285 s each on 16 vCPUs (AMD EPYC).", "optB88-vdW single point on a slab in our DFT code, with a search for lower electronic states, 2 runs (108 to 131 atoms): 54 to 76 s each on 16 vCPUs (AMD EPYC).", "RPBE single point on a slab in our DFT code, with a search for lower electronic states, 2 runs (108 to 131 atoms): 40 to 70 s each on 16 vCPUs (AMD EPYC).", "searches for saddles and their ends with a learned potential, and not DFT (131 atoms): 19 s on one shared H100.", "rev-vdW-DF2 force constants of an adsorbate by finite differences in our DFT code, 4 runs (131 atoms): 886 to 2,040 s each on 16 vCPUs (AMD EPYC, Intel Xeon)."]}